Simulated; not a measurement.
{"material": "amorphous Si₇₂Ca₁₇Al₁₁ oxynitride with 59% N", "nominal_atomic_percent": {"Al": 4.64, "Ca": 7.17, "N": 34.11, "O": 23.71, "Si": 30.37}, "how_its_cells_were_made": "The learned potential PET-MAD-S 1.6 cooled 6 melts of about 100 atoms (starting temperature 3700 to 4200 K) at 82 to 92 K/ps, with its pressure corrected to DFT's, to 45% of their starting temperature, and then to 300 K in a few ps. VASP, in r²SCAN+rVV10 without spin, then relaxed each glass's atoms and volume at 0 K. Springs kept the hot anions from pairing. So fast a quench leaves more disorder than a real glass has, and the composition may really crystallise or unmix.", "cell": "Number 2 of 6. One cell's values scatter about the glass's.", "atoms_in_the_cell": {"Al": 4, "Ca": 7, "N": 34, "O": 24, "Si": 31}, "structure": {"method": "A learned potential's quench, last relaxed in r²SCAN+rVV10 by our DFT code.", "cubic_cell_side_angstrom": 10.563, "positions_angstrom": {"Al": [[4.25, 10.49, 7.81], [6.96, 5.29, 8.78], [2.6, 2.77, 1.84], [2.44, 6.55, 5.82]], "Ca": [[10.38, 7.17, 4.34], [7.29, 5.61, 3.73], [0.1, 6.54, 8.71], [10.5, 1.82, 6.97], [5.61, 2.86, 10.07], [5.17, 10.43, 4.87], [5.14, 3.92, 5.75]], "N": [[9.75, 4.83, 0.47], [4.05, 9.11, 6.65], [3.96, 6.26, 6.86], [5.26, 10.08, 0.37], [9.67, 0.27, 1.5], [9.38, 8.31, 7.57], [6.34, 1.72, 5.78], [5.73, 7.77, 5.08], [7.51, 9.01, 9.77], [1.83, 2.61, 5.38], [5.2, 5.3, 9.3], [2.31, 5.66, 9.1], [1.86, 1.29, 2.68], [3.68, 5.73, 0.97], [1.81, 3.58, 0.44], [1.3, 8.16, 6.26], [9.88, 2.34, 10.11], [1.53, 2.38, 8.38], [1.1, 6.52, 1.09], [6.01, 0.33, 8.31], [9.43, 5.6, 2.84], [6.54, 3.26, 3.67], [9.03, 7.78, 1.23], [7.53, 9.88, 5.84], [3.89, 3.68, 7.6], [1.43, 0.75, 0.07], [6.61, 7.73, 7.36], [0.98, 8.58, 9.88], [4.48, 3.21, 1.8], [4.94, 5.82, 3.43], [3.07, 7.69, 4.47], [7.32, 1.22, 0.14], [8.11, 6.61, 9.37], [9.53, 4.22, 8.05]], "O": [[0.82, 10.34, 7.93], [8.77, 2.78, 1.92], [0.27, 3.52, 3.28], [2.65, 4.21, 3.16], [0.91, 9.2, 2.04], [5.71, 0.77, 2.75], [8.57, 3.43, 5.49], [7.53, 3.92, 9.78], [4.06, 1.94, 4.15], [2.54, 10.41, 4.84], [3.22, 10.02, 9.22], [7.34, 9.47, 2.06], [6.92, 4.45, 7.19], [6.29, 6.89, 0.82], [10.19, 10.31, 5.81], [8.6, 1.21, 4.24], [4.97, 8.84, 2.87], [3.07, 8.63, 1.03], [9.3, 9.25, 3.66], [1.31, 5.35, 5.17], [3.5, 1.17, 6.91], [4.52, 7.77, 9.68], [8.23, 1.85, 7.51], [8.33, 7.16, 5.1]], "Si": [[5.0, 7.64, 6.69], [2.47, 1.38, 4.29], [1.46, 10.08, 9.43], [8.97, 9.35, 2.02], [2.74, 2.55, 7.29], [9.73, 4.06, 2.15], [2.69, 8.96, 5.56], [5.8, 9.91, 1.96], [4.92, 6.41, 10.54], [8.83, 1.59, 0.73], [9.95, 6.29, 1.35], [4.63, 7.45, 3.81], [0.09, 9.16, 6.98], [1.43, 3.96, 4.33], [7.51, 2.37, 4.71], [3.74, 5.23, 8.27], [1.06, 2.37, 9.97], [0.86, 0.28, 1.66], [7.96, 8.04, 8.4], [1.5, 8.17, 0.84], [5.29, 2.35, 3.02], [4.08, 4.87, 2.38], [6.67, 10.49, 9.9], [2.15, 5.29, 0.17], [7.25, 8.12, 5.79], [8.3, 3.58, 7.11], [8.87, 10.3, 4.85], [9.18, 3.87, 9.7], [4.01, 9.11, 10.4], [7.67, 7.57, 0.16], [7.03, 0.8, 6.99]]}}, "density": {"method": "The volume that VASP's r²SCAN+rVV10 gave after the learned potential's quench.", "known_error": "It was 4% from the measured density (root mean square) in 45 oxide glasses and dense films.", "g_per_cm3": 2.99}, "thermal_conductivity": {"method": "Calculated by the harmonic theory of Allen and Feldman, in r²SCAN+rVV10 without spin, by our plane-wave PAW DFT code. That relaxed the cell's atoms again at its volume, to 0.003 eV/Å, and found its force constants by perturbation theory, at 500 eV and Γ. They were interpolated to 4×4×4 wavevectors, with the long-ranged forces of the Born charges. A mode's diffusivity sums its couplings to the others by the heat flux, and we gave that sum's delta function a Gaussian's standard deviation of 1.6 meV, which is four spacings of the lower half of the modes. The modes have Bose–Einstein statistics, and the structure is frozen at every temperature. Anharmonicity, the long free paths of sound waves, any electrons' heat and a film's interfaces are left out.", "known_error": "It usually reads low, and it failed its check on films. For about 55 bulk oxide glasses at room temperature, it gave a median 0.8 of the measured value, and 0.65 to 1.1 for eight in ten. About a quarter of those were measured as diffusivities, which we multiplied by our own heat capacities. For 19 oxide and nitride films the median was 0.8 too, but that range was 0.5 to 1.6, and it predicted the changes between one laboratory's films no better than assuming none. In–Zn and In–Ga–Zn oxides read 0.45 to 0.75, and no oxide of Hf or Zr could be checked. Other temperatures are nearly unchecked, and the cold values can be much lower still, as Si₃N₄'s was at 100 K.", "at_300_k_w_per_m_k": 1.13, "along_x_y_and_z_at_300_k_w_per_m_k": [1.15, 1.25, 1.0], "by_temperature_w_per_m_k": {"100 K": 0.455, "150 K": 0.704, "200 K": 0.891, "250 K": 1.03, "300 K": 1.13, "400 K": 1.27, "500 K": 1.36, "600 K": 1.41}}, "dielectric_response": {"method": "Perturbation theory in r²SCAN+rVV10 by our DFT code, on a shifted 2×2×2 mesh, with the ions' part from the harmonic modes at Γ. One soft mode can dominate that part in a cell.", "known_error": "These weren't themselves checked against measurements. In 356 oxide cells both constants were a median 2% above those of a method in VASP, whose static constant erred by about 25% against measured oxides. That one was 1.6 to 1.8 times too high for five of nine films with much La or Zr, and only 0.4 to 0.6 of the four highest measured constants, those of Nb₂O₅, SrTa₂O₆, LaLuO₃ and a bismuth borate.", "electronic_dielectric_constant": 3.51, "static_dielectric_constant": 8.87, "mean_born_charges_e": {"Al": 2.65, "Ca": 2.44, "N": -2.34, "O": -2.0, "Si": 3.22}}, "run_times": ["r²SCAN+rVV10 relaxation, perturbation theory with a field and Allen–Feldman sums in our DFT code (100 atoms): 360 s on 16 vCPUs (AMD EPYC)."]}